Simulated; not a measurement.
{"formula": "YOs2", "space_group": "P6_3/mmc", "property": "surface energy and work function", "of": {"face": "(0 0 0 1)", "termination": "half a plane of Os, with Y at 0.59 Å beneath it as cut"}, "method": {"name": "r²SCAN on a slab", "program": "dft", "known_error": "In our r²SCAN tests, work functions were 0.2 eV too low on average and up to 0.7 (37 faces of 16 crystals), and five elements' mean surface energies within 21% of measurement; compounds' are untested."}, "notes": ["The surface stress is rough: in our test on one face of a metal, it went from 0.8 to 1.9 N/m with the mesh and the thickness.", "The cut leaves half of one plane on each side, and a face that ends in a whole plane can have very different values.", "The cut breaks 37.4 Y–Os (3.10 to 3.18 Å), 12.5 Os–Os (2.72 Å) and 12.5 Y–Y (3.26 Å) bonds per nm², for the two new faces together.", "The slab is bare and stoichiometric. A learned potential (PET-OMat) chose its cut and starting positions, from which r²SCAN relaxed it. A reconstruction may have been missed, and no other thickness was tried.", "The values leave out spin–orbit coupling."], "caution": "The crystal's structure or ground state is in some doubt; see the notes after the results.", "structure": {"cell": {"a": 5.27, "c": 8.915}, "sites": [["Y", "4f", "1/3", "2/3", 0.0657], ["Os", "2a", 0, 0, 0], ["Os", "6h", 0.8289, 0.6578, 0.25]], "relaxed_in": "r²SCAN", "starting_structure": "a calculated one from the Materials Project", "slab": {"atoms": 48, "thickness_A": 17.8, "surface_cell": {"a": 5.27, "b": 9.13, "gamma": 90.0}}}, "values": {"surface_energy_J_per_m2": 2.17, "work_function_eV": 2.65, "tensile_surface_stress_averaged_over_directions_N_per_m": 0.2, "outer_atoms_move_out_from_slab_middle_A": {"Os": -0.44}}, "ground_state": {"method": "r²SCAN", "program": "dft", "energy_above_hull_meV_per_atom": 0, "magnetic_order": "none"}, "notes_on_the_results": {"notes": ["Another cut of this face gives 2.23 J/m², as the mean of its two sides.", "The remaining notes are on the crystal's structure and ground state.", "Learned potentials relaxed some other structures of this formula and put them higher, and DFT didn't calculate them, so one may still be lower."]}, "run_times": {"this_property": ["The learned potential PET-OMat, first guess at the structure, which DFT may not use (12 atoms): 13 s on 4 vCPUs (Intel Xeon).", "The learned potential PET-OMat, screening and relaxations of candidate slabs, 4 runs (at most 112 atoms): from 40 s (1 face) to 3.2 min (12 faces) on 16 vCPUs (AMD EPYC), summing to 6.4 min.", "r²SCAN relaxation in a fixed cell, 5 runs (cell with vacuum): from 43 s (24 atoms, 49 k-points, 6 steps) to 6.1 min (72 atoms, 16 k-points, 9 steps) on 16 vCPUs (Intel Xeon), summing to 15 min.", "r²SCAN single point, 10 runs: from 13 s (12 atoms, 968 k-points) to 5.4 min (72 atoms, 36 k-points, cell with vacuum) on 16 vCPUs (Intel Xeon), summing to 21 min.", "Together these used 11 vCPU-hours.", "These runs were for 5 cuts of its faces together."]}}